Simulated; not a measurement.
{"film": "hydrogenated amorphous silicon carbonitride (SiCN:H) with 39% H", "guest": "Ge", "charge": "0", "method": "Plane-wave PAW DFT in our DFT code, at Γ, in fixed periodic cells with one added atom of the guest. Many starts were proposed by a learned potential, and r²SCAN found every structure here, with a cutoff of 330 eV, coarse grids and a held total spin. Energies are single points at those structures, with a free spin and the program's search for lower electronic states, in r²SCAN, r²SCAN+rVV10 and PBEsol at 570 eV, and in HSE06 and DD-PBE0 at 510 eV. (The cutoffs are smooth, and the program's warnings quote their upper ends, 10% higher.) Another method may prefer another site, spin or path than r²SCAN's. DD-PBE0 is PBE0 with 1/ε∞ of exact exchange, here 0.3. A full shell with a wide gap was tested for a magnetic state only in r²SCAN. There is no spin–orbit coupling, and no thermal or zero-point term. A cell's highest filled and lowest empty Kohn–Sham levels are given where they lie at the guest, shifted for its images, which can put them outside the gap.", "cells": "The film is modelled by 5 periodic cells, with no surface, which were chosen from 12 for a low energy and a wide gap. Each was built from chosen groups, with no dangling bond, by Wooten, Winer and Weaire's bond switching on our own rough springs, at a chosen 1.9 g/cm³, so its chemistry is assumed, and a deposited film has more defects. The learned potential PET-MAD-S 1.6 then relaxed each, with or without a brief anneal, and kept whichever of 50 or more local disturbances lowered it, and r²SCAN+rVV10 relaxed it to zero stress. This record uses 4 of them.", "check_against_measurements": "This film and charge haven't been checked. In the method's main check, which it missed, singly charged ions' barriers in SiO₂ and As₂Se₃ were about a quarter too low. Six looser comparisons were from 56% too low to 31% too high, and four disputed or doubtful measurements were missed by factors of 2 to 9.", "known_errors": "Cells' barriers scatter by a median 21% of their mean. A missed chain leaves a barrier too high, and a missed site too low. Searched twice as hard from another seed, 11 barriers under 2.8 eV moved by a mean of 7% (37% at worst). Higher ones are usually too high: 11 moved by a mean of 12% (39% at worst), mostly downwards. The RPA, at r²SCAN's structures, differed from 113 full shells' barriers by a mean of 4%, and VASP's r²SCAN from 14 barriers by 1%. In cells four times as large, 9 barriers at charge +1 moved by a mean of 1.4%, and 3 other saddles weren't found again. Real films have rarer and deeper traps, and other defects, than a few small cells do.", "film_alone": {"atoms_in_a_cell": {"Si": 36, "N": 22, "C": 28, "H": 54}, "density_g_per_cm3": 1.89, "r²SCAN_permittivity_at_Γ_as_a_median_of_three_cells": {"static": 4.92, "optical": 3.31}, "gap_at_Γ_eV": {"r²SCAN": 4.04, "r²SCAN+rVV10": 3.95, "PBEsol": 3.52, "HSE06": 4.76, "DD-PBE0": 5.89}}, "definitions": "A cell's barrier is the highest top on the lowest chain of hops found that takes the guest from its lowest site to a site at least 10 Å away, and counts from the lowest site. The search, in r²SCAN, pulled the guest from the low sites in many directions, ran elastic bands between some of them, converged the saddles that mattered, and relaxed to both sides of each. The other methods were run only at the first site and r²SCAN's one or two highest tops, so they can miss their own highest. It's that atom's own barrier, with no field and no other defect. The charge is the whole cell's, and the barrier has no correction for its images. The film's strain energy is that of its atoms as they stand, with the guest taken away, over the untouched film. Its lasting change compares the last site with the first, each emptied and relaxed. Two of the film's atoms count as bonded up to 0.33 Å over their covalent radii's sum, unless both are Si, Ge, B or P and they share two or more N, O or C neighbours. A bond is listed as broken or made only if their distance also changes by over 0.5 Å, and a metal's contacts with metals, Si or Ge aren't listed.", "this_charge's_mean_energy_over_the_stablest_at_mid-gap_eV": {"r²SCAN": 0.0, "HSE06": 0.0}, "mean_barrier_eV": {"r²SCAN": 2.94, "r²SCAN+rVV10": 2.9, "PBEsol": 2.6, "HSE06": 3.02, "DD-PBE0": 3.11}, "methods_spread_percent_of_r²SCAN's": 17, "methods_agree_on_the_cells'_order": true, "rates": {"about": "log₁₀ of the rate a second of such a move, from each method's mean barrier, with an assumed prefactor of 10¹³ a second, no field, and the film and the charge unchanged. An error of 0.2 eV is 1.5 powers of ten at 400 °C.", "100 °C": {"r²SCAN": -26.7, "r²SCAN+rVV10": -26.2, "PBEsol": -22.1, "HSE06": -27.8, "DD-PBE0": -29.0, "r²SCAN's_slowest_and_fastest_cells": [-32.7, -21.4]}, "400 °C": {"r²SCAN": -9.0, "r²SCAN+rVV10": -8.7, "PBEsol": -6.5, "HSE06": -9.6, "DD-PBE0": -10.3, "r²SCAN's_slowest_and_fastest_cells": [-12.3, -6.1]}}, "by_cell": {"cell 1": {"search": "7 paths that a learned potential proposed, 150 pulls (19 of them drawing together atoms of the film that had lost a bond) and 15 bands met 144 sites and 33 converged saddles, in 11,853 force calls, of which the last 3,707 gained little or nothing.", "barrier_eV": {"r²SCAN": 2.55, "r²SCAN+rVV10": 2.53, "PBEsol": 2.19, "HSE06": 2.52, "DD-PBE0": 2.59}, "r²SCAN": {"lowest_site": {"film's_bonds_changed": {"broken": {"N–H": 1}}, "neighbours_Å": "H 1.59, N 1.93, N 2.24", "guest's_Bader_charge_e": 0.98, "cell's_moment_μB": 0, "highest_filled_level": {"over_the_film's_valence_edge_eV": 0.15, "share_on_the_guest": 0.35}, "film's_strain_energy_eV": 5.05, "atoms_within_3.6_Å_of_the_guest_xyz": "H 0.21 -0.57 1.47; N -0.78 -1.61 -0.72; N 2.08 -0.80 -0.23; H 2.62 0.05 -0.07; H -2.03 0.62 1.93; H -0.96 2.72 -1.11; Si 0.09 -3.08 -0.54; H 1.12 2.84 0.89; Si -1.76 -1.61 -2.13; H -2.25 -1.13 2.01; Si 2.26 -1.33 -1.92; N 1.62 0.03 -2.83; Si 2.41 -2.02 1.02; H -1.03 1.20 -2.93; C -2.18 -0.22 2.60; H -2.55 -0.38 -2.26; C 1.01 -3.23 1.08"}, "highest_top": {"distance_from_the_lowest_site_Å": 2.6, "film's_bonds_changed_since_then": {"made": {"N–H": 1}}, "neighbours_Å": "H 1.75, N 2.37", "guest's_Bader_charge_e": 0.18, "cell's_moment_μB": 0, "highest_filled_level": {"over_the_film's_valence_edge_eV": 2.03, "share_on_the_guest": 0.44}, "film's_strain_energy_eV": 1.02, "atoms_within_3.6_Å_of_the_guest_xyz": "H -0.18 -1.74 0.12; H 0.11 -0.97 -2.03; H -0.39 2.09 -0.97; N -1.21 0.18 2.03; N 0.76 -1.77 -2.15; Si 0.71 -2.72 -0.72; H 2.02 -0.59 2.26; H 0.24 2.75 1.39; Si -2.33 -1.20 1.92; H 1.89 1.16 2.37; Si -1.96 1.79 1.93; H -3.24 -0.53 -0.29; C 1.71 0.23 2.92; Si -1.68 2.83 -0.89; Si -0.06 0.10 3.46; H -2.07 -1.65 -2.23; N -2.72 2.16 0.38; N -1.44 -2.69 1.89"}, "hops": [{"top_eV": 2.51, "neighbours_at_the_top_Å": "H 1.77, N 2.20", "next_site_eV": 0.83, "neighbours_there_Å": "H 1.58, N 2.27, Si 2.34", "guest_moves_Å": 2.0, "film's_largest_move_Å": 2.5, "lesser_sites_passed": 2}, {"top_eV": 2.55, "neighbours_at_the_top_Å": "H 1.75, N 2.37", "next_site_eV": 0.87, "neighbours_there_Å": "H 1.58, Si 2.42", "guest_moves_Å": 0.8, "film's_largest_move_Å": 2.7, "lesser_sites_passed": 2}, {"top_eV": 1.91, "neighbours_at_the_top_Å": "N 2.16", "next_site_eV": 1.26, "neighbours_there_Å": "H 1.56, N 2.17, Si 2.39", "guest_moves_Å": 3.6, "film's_largest_move_Å": 3.5, "lesser_sites_passed": 2}, {"top_eV": 2.47, "neighbours_at_the_top_Å": "H 1.78, N 2.45, Si 2.57", "next_site_eV": 0.82, "neighbours_there_Å": "H 1.57, N 2.31, Si 2.54", "guest_moves_Å": 3.6, "film's_largest_move_Å": 2.4, "lesser_sites_passed": 2}, {"top_eV": 2.15, "neighbours_at_the_top_Å": "H 1.82, N 2.21", "next_site_eV": 1.57, "neighbours_there_Å": "H 1.88, N 2.14, Si 2.51", "guest_moves_Å": 2.0, "film's_largest_move_Å": 2.1, "lesser_sites_passed": 1}, {"top_eV": 2.27, "neighbours_at_the_top_Å": "H 1.79, Si 2.50", "next_site_eV": 0.08, "neighbours_there_Å": "C 2.13, C 2.14, Si 2.40", "guest_moves_Å": 2.1, "film's_largest_move_Å": 2.0, "lesser_sites_passed": 1}], "film's_bonds_changed_at_the_end": {"broken": {"Si–C": 2}, "made": {"N–H": 1}}, "lasting_change_in_the_film_eV": 0.13}}, "cell 2": {"search": "8 paths that a learned potential proposed, 503 pulls (141 of them drawing together atoms of the film that had lost a bond) and 28 bands met 285 sites and 72 converged saddles, in 31,896 force calls, of which the last 7,625 gained little or nothing.", "barrier_eV": {"r²SCAN": 3.24, "r²SCAN+rVV10": 3.18, "PBEsol": 2.79, "HSE06": 3.28, "DD-PBE0": 3.36}, "r²SCAN": {"lowest_site": {"film's_bonds_changed": {"broken": {"Si–H": 1, "C–H": 1}}, "neighbours_Å": "H 1.53, H 1.54, C 1.99, Si 2.43", "guest's_Bader_charge_e": 0.85, "cell's_moment_μB": 0, "film's_strain_energy_eV": 8.09, "atoms_within_3.6_Å_of_the_guest_xyz": "H -1.04 -0.98 -0.57; H 0.66 -0.76 1.17; C -1.19 1.39 0.79; Si 1.75 0.55 -1.58; H -1.86 0.76 1.40; H -0.38 -2.95 -0.54; Si -2.38 2.06 -0.53; C 3.19 -0.36 -0.78; H 2.89 -1.41 -0.79; H -2.92 -0.17 -1.57; H -1.03 -2.05 -2.44; H 3.37 -0.07 0.25; C 1.66 2.46 -1.70; Si -0.60 2.78 1.95; H -2.17 -1.29 2.55; N 2.37 2.31 1.42"}, "highest_top": {"distance_from_the_lowest_site_Å": 5.8, "film's_bonds_changed_since_then": {"broken": {"Si–N": 1}, "made": {"Si–H": 1, "C–H": 1}}, "neighbours_Å": "N 1.94, N 2.44, Si 2.52", "guest's_Bader_charge_e": 0.38, "cell's_moment_μB": 0, "highest_filled_level": {"over_the_film's_valence_edge_eV": 1.64, "share_on_the_guest": 0.34}, "lowest_empty_level": {"over_the_film's_valence_edge_eV": 3.32, "share_on_the_guest": 0.27}, "film's_strain_energy_eV": 2.86, "atoms_within_3.6_Å_of_the_guest_xyz": "N 1.21 -1.43 -0.49; N -1.84 -0.43 -1.55; Si -0.28 -0.89 -2.34; H 1.33 -2.22 0.15; H 1.94 1.08 1.49; H 0.15 0.27 2.75; H -0.66 2.59 -0.72; C -0.65 2.34 -1.79; Si 1.06 1.62 -2.32; H 0.87 -2.13 1.96; Si 2.68 -0.86 -1.23; H -1.73 -0.68 2.49; C 2.62 1.00 -1.47; H -0.97 2.61 1.57; Si -2.11 1.26 -2.25; H -0.01 -3.32 -0.70; Si -2.95 -1.55 -0.70"}, "hops": [{"top_eV": 2.35, "neighbours_at_the_top_Å": "H 1.57, H 1.66, Si 2.46", "next_site_eV": 1.14, "neighbours_there_Å": "H 1.59, H 2.10, Si 2.50", "guest_moves_Å": 1.0, "film's_largest_move_Å": 2.4, "lesser_sites_passed": 1}, {"top_eV": 2.19, "neighbours_at_the_top_Å": "H 1.58, C 2.16, Si 2.32", "next_site_eV": 1.22, "neighbours_there_Å": "C 2.01, N 2.28, Si 2.44", "guest_moves_Å": 3.9, "film's_largest_move_Å": 2.8}, {"top_eV": 3.02, "neighbours_at_the_top_Å": "N 2.18, Si 2.37, C 2.42", "next_site_eV": 0.74, "neighbours_there_Å": "H 1.56, N 2.10, Si 2.37", "guest_moves_Å": 4.7, "film's_largest_move_Å": 3.3, "lesser_sites_passed": 6}, {"top_eV": 1.88, "neighbours_at_the_top_Å": "H 1.50, N 1.97, Si 2.26, Si 2.52", "next_site_eV": 0.31, "neighbours_there_Å": "H 1.54, N 1.84, Si 2.31, Si 2.32", "guest_moves_Å": 1.0, "film's_largest_move_Å": 1.5, "lesser_sites_passed": 2}, {"top_eV": 3.24, "neighbours_at_the_top_Å": "N 1.94, N 2.44, Si 2.52", "next_site_eV": 0.29, "neighbours_there_Å": "H 1.53, H 1.54, Si 2.35, Si 2.42", "guest_moves_Å": 6.4, "film's_largest_move_Å": 2.2, "lesser_sites_passed": 3}, {"top_eV": 1.7, "neighbours_at_the_top_Å": "H 1.57, H 1.60, Si 2.44", "next_site_eV": 1.34, "neighbours_there_Å": "H 1.59, H 1.81, Si 2.49", "guest_moves_Å": 1.7, "film's_largest_move_Å": 4.4, "lesser_sites_passed": 1}], "film's_bonds_changed_at_the_end": {"broken": {"Si–H": 2}, "made": {"Si–H": 2, "C–H": 1}}, "lasting_change_in_the_film_eV": -3.36}}, "cell 3": {"search": "6 paths that a learned potential proposed, 165 pulls (22 of them drawing together atoms of the film that had lost a bond) and 11 bands met 113 sites and 30 converged saddles, in 7,838 force calls, of which the last 3,838 gained little or nothing.", "barrier_eV": {"r²SCAN": 2.59, "r²SCAN+rVV10": 2.54, "PBEsol": 2.36, "HSE06": 2.69, "DD-PBE0": 2.78}, "r²SCAN": {"lowest_site": {"film's_bonds_changed": {"broken": {"Si–C": 1}}, "neighbours_Å": "H 1.87, C 2.07, Si 2.41", "guest's_Bader_charge_e": 0.42, "cell's_moment_μB": 0, "highest_filled_level": {"over_the_film's_valence_edge_eV": 0.68, "share_on_the_guest": 0.36}, "film's_strain_energy_eV": 3.26, "atoms_within_3.6_Å_of_the_guest_xyz": "H -1.38 -1.07 0.67; C -0.43 1.07 1.72; Si -1.82 0.83 -1.35; H 1.11 1.86 -1.15; H 0.47 0.92 2.32; Si -1.58 -0.32 2.08; H 2.96 0.72 0.10; H 0.99 -2.20 -1.97; C 1.28 2.92 -0.89; N -3.29 0.18 -0.62; H 1.69 2.89 0.13; H 2.70 -1.34 1.59; H 2.33 0.03 2.62; C -1.89 0.04 -3.03"}, "highest_top": {"distance_from_the_lowest_site_Å": 3.0, "film's_bonds_changed_since_then": {"made": {"Si–C": 1}}, "neighbours_Å": "H 1.71, N 2.24", "guest's_Bader_charge_e": 0.34, "cell's_moment_μB": 0, "highest_filled_level": {"over_the_film's_valence_edge_eV": 1.88, "share_on_the_guest": 0.39}, "lowest_empty_level": {"over_the_film's_valence_edge_eV": 3.49, "share_on_the_guest": 0.37}, "film's_strain_energy_eV": 1.8, "atoms_within_3.6_Å_of_the_guest_xyz": "H -0.52 -1.44 0.77; N -1.55 1.04 1.23; H -2.02 -1.06 -0.65; C -1.96 -1.59 0.30; H 2.26 1.24 0.45; H -1.14 1.54 2.02; Si -2.39 -0.46 1.70; H -2.81 0.98 -0.83; H -0.19 -2.73 -1.71; Si -2.52 2.08 0.11; H 1.57 2.69 1.19; H 0.31 0.36 -3.38; C 2.51 2.17 0.96; H -0.58 3.34 -0.75; H -0.61 -1.19 3.27; H -2.67 -0.45 -2.29; H 2.60 0.73 -2.34"}, "hops": [{"top_eV": 2.19, "neighbours_at_the_top_Å": "none (the nearest is H at 2.19)", "next_site_eV": 0.93, "neighbours_there_Å": "H 1.57, H 2.07, Si 2.57", "guest_moves_Å": 2.6, "film's_largest_move_Å": 2.0, "lesser_sites_passed": 1}, {"top_eV": 2.11, "neighbours_at_the_top_Å": "N 2.18", "next_site_eV": 0.68, "neighbours_there_Å": "H 1.58, N 2.19, Si 2.38", "guest_moves_Å": 3.3, "film's_largest_move_Å": 2.3, "lesser_sites_passed": 1}, {"top_eV": 2.59, "neighbours_at_the_top_Å": "H 1.71, N 2.24", "next_site_eV": 0.51, "neighbours_there_Å": "H 1.61, C 2.18, C 2.18", "guest_moves_Å": 3.2, "film's_largest_move_Å": 2.7, "lesser_sites_passed": 3}, {"top_eV": 1.74, "neighbours_at_the_top_Å": "H 1.64, C 2.05, Si 2.44", "next_site_eV": 0.38, "neighbours_there_Å": "C 2.05, N 2.30, Si 2.38", "guest_moves_Å": 1.4, "film's_largest_move_Å": 2.8, "lesser_sites_passed": 2}, {"top_eV": 2.33, "neighbours_at_the_top_Å": "H 2.01, N 2.07, Si 2.43", "next_site_eV": 0.91, "neighbours_there_Å": "N 1.99, N 2.24, Si 2.35", "guest_moves_Å": 1.7, "film's_largest_move_Å": 1.5, "lesser_sites_passed": 1}, {"top_eV": 1.85, "neighbours_at_the_top_Å": "H 1.67, N 1.86, Si 2.27, Si 2.40", "next_site_eV": 0.62, "neighbours_there_Å": "H 1.52, N 1.84, Si 2.25, Si 2.42", "guest_moves_Å": 2.4, "film's_largest_move_Å": 2.6}], "film's_bonds_changed_at_the_end": {"broken": {"Si–H": 1, "Si–N": 1}, "made": {"Si–C": 1}}, "lasting_change_in_the_film_eV": 0.0}}, "cell 4": {"search": "6 paths that a learned potential proposed, 163 pulls and 13 bands met 113 sites and 21 converged saddles, in 9,415 force calls, of which the last 4,882 gained little or nothing.", "barrier_eV": {"r²SCAN": 3.38, "r²SCAN+rVV10": 3.36, "PBEsol": 3.07, "HSE06": 3.6, "DD-PBE0": 3.69}, "r²SCAN": {"lowest_site": {"film's_bonds_changed": {"broken": {"Si–C": 1}}, "neighbours_Å": "C 2.09, Si 2.40", "guest's_Bader_charge_e": 0.41, "cell's_moment_μB": 0, "highest_filled_level": {"over_the_film's_valence_edge_eV": 0.48, "share_on_the_guest": 0.37}, "lowest_empty_level": {"over_the_film's_valence_edge_eV": 2.84, "share_on_the_guest": 0.44}, "film's_strain_energy_eV": 1.36, "atoms_within_3.6_Å_of_the_guest_xyz": "C 1.51 0.96 -1.08; Si -0.95 2.04 0.84; H 1.08 -1.05 1.90; H -2.29 0.96 -0.96; Si 2.74 0.07 0.04; C 2.09 -0.63 1.81; H 0.78 -2.70 -0.69; C -2.59 1.42 0.00; H -0.73 0.57 -3.16; H 0.12 -2.41 -2.27; Si 1.44 2.85 -0.92; H -1.25 2.31 2.28; Si 1.71 0.72 -2.97; C 0.97 -2.88 -1.75; C -0.04 3.54 0.02"}, "highest_top": {"distance_from_the_lowest_site_Å": 8.7, "film's_bonds_changed_since_then": {"broken": {"N–H": 1}, "made": {"Si–C": 1}}, "neighbours_Å": "H 1.55, H 1.58, N 1.89", "guest's_Bader_charge_e": 1.24, "cell's_moment_μB": 0, "film's_strain_energy_eV": 7.02, "atoms_within_3.6_Å_of_the_guest_xyz": "H 0.54 1.10 -0.94; H 0.57 -1.43 0.38; N -0.92 0.93 1.37; N 1.91 -0.91 0.78; H -1.72 0.20 -1.60; H -0.46 -2.04 1.64; C -2.61 0.30 -0.96; Si -2.44 1.35 0.65; H 1.93 1.89 0.95; H 1.21 -0.99 -2.43; H -2.83 -0.72 -0.63; Si 2.25 -0.14 2.29; C 1.65 -1.90 -2.01; H -1.37 2.09 -2.06; H 2.51 1.80 -1.03; Si 2.81 -1.59 -0.55; H 0.85 -2.60 -1.80; H -1.25 -3.00 -0.43; Si -0.44 1.25 3.00; C 0.72 -0.15 3.35; C 2.46 1.68 1.89; Si -0.09 -1.78 3.05"}, "hops": [{"top_eV": 3.24, "neighbours_at_the_top_Å": "H 2.05, H 2.06, Si 2.85", "next_site_eV": 1.29, "neighbours_there_Å": "H 1.58, N 2.21, Si 2.39", "guest_moves_Å": 4.3, "film's_largest_move_Å": 2.1}, {"top_eV": 3.22, "neighbours_at_the_top_Å": "Si 2.46", "next_site_eV": 0.94, "neighbours_there_Å": "H 1.59, N 1.99, N 2.13", "guest_moves_Å": 2.8, "film's_largest_move_Å": 2.1, "lesser_sites_passed": 5}, {"top_eV": 2.58, "neighbours_at_the_top_Å": "H 1.58, N 1.88", "next_site_eV": 1.03, "neighbours_there_Å": "H 1.57, N 2.01, N 2.13", "guest_moves_Å": 0.4, "film's_largest_move_Å": 2.7, "lesser_sites_passed": 1}, {"top_eV": 3.38, "neighbours_at_the_top_Å": "H 1.55, H 1.58, N 1.89", "next_site_eV": 1.14, "neighbours_there_Å": "H 1.50, H 1.53, N 1.89, N 1.89", "guest_moves_Å": 2.7, "film's_largest_move_Å": 3.6, "lesser_sites_passed": 2}, {"top_eV": 3.33, "neighbours_at_the_top_Å": "H 1.52, H 1.60, N 1.90", "next_site_eV": 1.94, "neighbours_there_Å": "H 1.56, N 2.01, N 2.34", "guest_moves_Å": 0.5, "film's_largest_move_Å": 2.4}, {"top_eV": 2.9, "neighbours_at_the_top_Å": "H 1.57, N 1.90", "next_site_eV": 1.95, "neighbours_there_Å": "H 1.57, H 1.74, N 1.99", "guest_moves_Å": 2.4, "film's_largest_move_Å": 1.4}], "film's_bonds_changed_at_the_end": {"broken": {"N–H": 1}, "made": {"Si–C": 1}}, "lasting_change_in_the_film_eV": 0.0}}}, "doubts": ["Some of these results are doubtful; see the notes after them."], "notes_on_the_results": {"doubts": ["In the single step over the highest top in cell 4, one of the film's atoms moves 2.6 Å, and the guest only 0.4 Å. That may be what frees the guest, or a lower chain may avoid it."]}, "run_times": ["further relaxations at one charge, in r²SCAN at the searches' cutoff, in our DFT code, 4 runs (141 atoms): 1,802 to 2,213 s each on 8 vCPUs (AMD EPYC).", "a stretch of the search for hops, in r²SCAN at the searches' cutoff, in our DFT code, 7 runs (141 atoms): 872 to 8,088 s each on 8 vCPUs (AMD EPYC, Intel Xeon).", "searches for saddles and their ends with a learned potential, and not DFT, 8 runs (141 atoms): 688 to 856 s each on one shared H100.", "saddles from proposed paths, in r²SCAN at the searches' cutoff, in our DFT code, 4 runs (141 atoms): 1,914 to 3,839 s each on 8 vCPUs (AMD EPYC, Intel Xeon).", "a stretch of the search for hops, in r²SCAN at the searches' cutoff, in our DFT code, 9 runs (141 atoms): 1,514 to 9,478 s each on 16 vCPUs (AMD EPYC, Intel Xeon).", "single points in r²SCAN, with the search for lower states, in our DFT code, 15 runs (140 to 141 atoms): 54 to 745 s each on 8 vCPUs (AMD EPYC, AMD EPYC 9755, Intel Xeon).", "single points in r²SCAN, then r²SCAN+rVV10, then PBEsol, with the search for lower states, in our DFT code, 10 runs (141 atoms): 97 to 1,090 s each on 8 vCPUs (AMD EPYC, Intel Xeon).", "single points in HSE06, then DD-PBE0, with the search for lower states, in our DFT code, 3 runs (141 atoms): 362 to 1,404 s each on 16 vCPUs (AMD EPYC, Intel Xeon).", "single points in HSE06, then DD-PBE0, with the search for lower states, in our DFT code, 7 runs (141 atoms): 27 to 41 s each on one H100.", "relaxations of the film with the guest taken out, in r²SCAN at the searches' cutoff, in our DFT code, 4 runs (140 atoms): 414 to 815 s each on 4 vCPUs (Intel Xeon).", "bands that could complete a lower chain, in r²SCAN at the searches' cutoff, in our DFT code, 2 runs (141 atoms): 94 to 95 s each on one H100."]}